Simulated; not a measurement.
{"formula": "Mg4Sb2O9", "space_group": "P-3c1", "property": "point defect", "of": {"defect": "Si on Sb's site"}, "method": {"name": "HSE06 supercell at one k-point, with the atoms held where r²SCAN left them after a search in PBEsol, and corrected for its size", "program": "VASP 6.6.1, with our DFT code for the band gap and the permittivities, and pydefect 0.10.1 for the correction", "known_error": "Only two deep acceptors' levels were checked, which were 0.06 and 0.13 eV deeper than measured; it binds localised holes less deeply than our study in r²SCAN, by up to 2 eV in the widest gaps."}, "notes": ["Charges from +3 to −1 were calculated, in a supercell of 120 atoms whose images lie 10.3 Å apart. There, at one mean-value k-point, away from Γ, VASP relaxed 18 defect structures with PBEsol, and then, with r²SCAN, the best at each charge that the defect held. A relaxation stops, often at its first step in the second functional, once it is predicted to gain under 4 meV more in the first or 8 meV in the second, and that gain is counted. One that runs out of steps may have up to 50 meV left. The size correction (after Kumagai and Oba) uses a static permittivity of 8.3 to 11.1 by axis.", "VASP then ran HSE06 on four of the defect's structures and on the perfect cell, with the atoms held. Those are the states that were stable in r²SCAN or might become so, and the hybrid hasn't tested any other charge. The valence-band top is the perfect cell's highest level, moved by r²SCAN's step from its k-point to the true top, and the gap of 4.8 eV is HSE06's by our DFT code. These values leave out spin–orbit coupling, which hardly changes the ground state's gap.", "Each charge's spin was chosen at a k-point that splits degenerate levels, and in PBEsol unless another came close there, so a higher one may be the true one. Only the nearest neighbours are listed, so longer bonds may be left out.", "The remaining notes are on the crystal's structure and ground state.", "The gap in r²SCAN is typically 20 to 30% too narrow, by our tests."], "caution": "Some of these results are doubtful; see the notes after them.", "structure": {"cell": {"a": 5.169, "c": 13.962}, "sites": [["Mg", "4d", "1/3", "2/3", 0.0175], ["Mg", "4d", "1/3", "2/3", 0.3131], ["Sb", "4c", 0, 0, 0.1441], ["O", "6f", 0.2864, 0, 0.25], ["O", "12g", 0.0288, 0.3525, 0.9144]], "relaxed_in": "r²SCAN", "starting_structure": "a calculated one from the Alexandria database"}, "values": {"host_band_gap_eV": 4.82, "stable_charges": null, "transition_levels": [{"charges": "+1/0", "above_valence_band_eV": null, "below_conduction_band_eV": null}, {"charges": "0/-1", "above_valence_band_eV": 1.56, "below_conduction_band_eV": 3.27}]}, "ground_state": {"method": "r²SCAN", "program": "our DFT code", "energy_above_hull_meV_per_atom": 0, "magnetic_order": "none"}, "notes_on_the_results": {"notes": ["The study in r²SCAN has these doubts. At a charge of +2 the last hole lies on the host, is repelled by the defect, and is bound by less than the valence-band top moves from r²SCAN to HSE06, so that charge isn't counted. At a charge of +1 the second hole comes out 1.63 eV less deep than the first, but from plain r²SCAN, which tends to spread such carriers. So that charge may well lie lower, and its energy and levels aren't settled. By this method a hole also traps itself in the perfect crystal, by 0.73 eV, so no more than the rest of its depth binds it to the defect. Whether a charge more positive than +1 is stable isn't known, since that turns on an energy that this method can't give. The hybrid ran only on its structures, so a level beside a charge of +1 isn't settled here either.", "A charge of +2 isn't counted, since in r²SCAN the last carrier at +2 lies on the host, and is repelled by the defect.", "As the Fermi level rises through the gap, the defect's charge seems to go from +2 to +1, then 0, then −1. (+2/+1) isn't settled, and came out 0.33 eV above the valence-band top and 4.50 eV below the conduction-band bottom. (+1/0) isn't settled, and came out 0.83 eV above the valence-band top and 3.99 eV below the conduction-band bottom. (0/−1) lies 1.56 eV above the valence-band top and 3.27 eV below the conduction-band bottom.", "Counting from the valence-band top, the study from r²SCAN's energies, in the same gap, has (+2/+1) at 0.53 eV; (+1/0) unsettled at 0.56 eV; (0/−1) at 2.19 eV. That study's energy at a charge of 0 isn't plain r²SCAN's, whose self-interaction tends to spread a carrier. The trapped hole's energy is taken from its orbital, as calculated in the same structure without that carrier. Not all of that study's levels are settled.", "At a charge of −1, it has 6 O at 1.73 to 2.05 Å, where Sb had 6 O at 1.93 to 2.09 Å. At a charge of 0, with one unpaired electron and 72% of the atoms' spin on one O, it has 6 O at 1.70 to 2.12 Å, where Sb had 6 O at 1.93 to 2.09 Å. At a charge of +1, with two unpaired electrons and 85% of the atoms' spin on three O, it has 6 O at 1.73 to 1.87 Å, where Sb had 6 O at 1.93 to 2.09 Å. At a charge of +2, with three unpaired electrons and 75% of the atoms' spin on three O, it has 6 O at 1.75 to 1.83 Å, where Sb had 6 O at 1.93 to 2.09 Å, and lies 0.3 Å off the site.", "At a charge of +2, HSE06 leaves a force of 1.5 eV/Å, net of any in the perfect cell, on an atom, so that state might gain up to some tenths of an eV by relaxing. With self-interaction taken out, the study in r²SCAN traps a hole 2.19 eV from the valence-band top, at a charge of 0. Methods can differ by half an eV or more on such a carrier, even on one structure.", "HSE06 often makes so wide a gap too narrow, by a few tenths of an eV or, in the widest, by over 2 eV, so levels may lie further from one edge or both than is given, and one just inside the true gap may be missed."]}, "run_times": {"this_property": ["Our DFT code, HSE06 single point (30 atoms, 36 k-points): 46 s on 16 vCPUs (AMD EPYC).", "Our DFT code, r²SCAN single point with band energies (30 atoms, 72 k-points, bands at 4 k-points): 16 s on 4 vCPUs (AMD EPYC).", "Our DFT code, r²SCAN DFPT Γ-point phonons, permittivity and Born charges with their ground state (30 atoms, 36 k-points, further k-points of its own for the field's response): 64 s on 16 vCPUs (AMD EPYC).", "pydefect, finite-size charge corrections, 31 runs: 2 to 7 s each on 4 vCPUs, summing to 88 s.", "Its runs, timed or not, include those on the perfect crystal, and the semilocal search for the defect's structures."]}}